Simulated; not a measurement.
{"series": "Ta(CH3)3Cl*, on the clean faces of conductors", "what_changes": "the face", "about": "These values are gathered from the members' own records, and the series may have further members that aren't given here. A pair of members is compared in the methods that have both. The methods disagree on it if two put it in opposite orders, each by more than any stated margin, and it's otherwise too close to tell if one is within that margin. Signs are counted likewise. A percentage is null where the mean size is within the margin. Agreement between methods doesn't show that they're right.", "quantities": [{"quantity": "the energy of Ta(solid) + 3 CH4(g) + HCl(g) → Ta(CH3)3Cl* + 2 H2(g), in eV", "methods_and_checks": ["Plane-wave PAW DFT. rev-vdW-DF2 made the structures and vibrations, from starts that learned potentials proposed, and r²SCAN+rVV10, optB88-vdW and RPBE are single points on those structures. optB88-vdW is close kin to rev-vdW-DF2, so their agreement shows little, and RPBE has no dispersion, so it binds large fragments too weakly. A star marks what is adsorbed. Each fragment is alone in its cell on a clean face, where a film that grows is crowded and rough. Energies are electronic, with no zero-point energy unless they say so. Against 9 binding energies of H, O and small molecules on Ru, Rh and Ir, derived from measurements, the mean absolute error was 0.33 eV (29% of the mean size) in rev-vdW-DF2, 0.49 (43%) in r²SCAN+rVV10, 0.33 (29%) in optB88-vdW and 0.29 (25%) in RPBE. In rev-vdW-DF2, all of them were too strong. RPBE's error is mostly that of NH₃ and two alkanes, which it binds too weakly or not at all. In rev-vdW-DF2, 7 differences between them of over 0.2 eV (0.61 on average) were 25% off, and 100% had the right sign. So rev-vdW-DF2 missed our pass mark (0.2 eV and 25%, with differences under 50% off and 85% right in sign). Trends between faces are barely tested. No measured case had a halogen, a precursor or a large ligand, or was on Mo or a compound. In all 26 whole reactions that were checked against tabulated enthalpies (of metal halides, carbonyls and RuO₄), all four methods put the way from the gaseous precursor to the film too far uphill, by a mean 1.6 to 1.9 eV a molecule (47% to 57% of the mean size). Their spread doesn't show this error, and how it's shared among the steps is unknown."], "members": [{"member": "Al₃Ta(110)", "rev-vdW-DF2": 0.12, "r²SCAN+rVV10": 0.03, "optB88-vdW": 0.0, "RPBE": 1.55}, {"member": "TaSi₂(10-12)", "note": "In DFT 2 of its 5 starts didn't stay whole, and the lowest of those became Ta(CH3)2Cl* + CH3*, so this minimum may be a high and short-lived one, whose energy is no guide to how strongly the face binds it.", "rev-vdW-DF2": 0.85, "r²SCAN+rVV10": 0.75, "optB88-vdW": 0.78, "RPBE": 2.25}, {"member": "ε-TaN(10-11)", "note": "In DFT 2 of its 5 starts didn't stay whole, and the lowest of those became Ta(CH3)3* + Cl*, so this minimum may be a high and short-lived one, whose energy is no guide to how strongly the face binds it.", "rev-vdW-DF2": -1.43, "r²SCAN+rVV10": -1.79, "optB88-vdW": -1.69, "RPBE": 0.11}], "agreement": {"margin": 0.05, "all methods but RPBE": {"on_each_member's_sign": {"agree": 2, "disagree": 0, "too_close_to_tell": 1}, "on_each_pair's_order": {"agree": 3, "disagree": 0}}, "all methods": {"on_each_member's_sign": {"agree": 1, "disagree": 1, "too_close_to_tell": 1}, "on_each_pair's_order": {"agree": 3, "disagree": 0}}, "r²SCAN+rVV10 against rev-vdW-DF2": {"on_each_member's_sign": {"agree": 2, "disagree": 0, "too_close_to_tell": 1}, "on_each_pair's_order": {"agree": 3, "disagree": 0}, "mean_difference": -0.183, "mean_absolute_difference_as_percent_of_the_mean_size": 22.9, "mean_absolute_difference_in_changes_between_members_as_percent_of_their_mean_size": 11.8}, "optB88-vdW against rev-vdW-DF2": {"on_each_member's_sign": {"agree": 2, "disagree": 0, "too_close_to_tell": 1}, "on_each_pair's_order": {"agree": 3, "disagree": 0}, "mean_difference": -0.15, "mean_absolute_difference_as_percent_of_the_mean_size": 18.8, "mean_absolute_difference_in_changes_between_members_as_percent_of_their_mean_size": 8.3}, "RPBE against rev-vdW-DF2": {"on_each_member's_sign": {"agree": 2, "disagree": 1}, "on_each_pair's_order": {"agree": 3, "disagree": 0}, "mean_difference": 1.46, "mean_absolute_difference_as_percent_of_the_mean_size": 182.1, "mean_absolute_difference_in_changes_between_members_as_percent_of_their_mean_size": 6.1}}}]}